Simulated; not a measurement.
{"property": "core-level binding energies and their shifts (XPS)", "surface": "bare β-Si₃N₄(0001)", "species": "HNMe2 (dimethylamine), adsorbed whole. Its N is bonded to 1 Si of the surface. It donates 1 hydrogen bond.", "structure_from": "r²SCAN+rVV10 in our DFT code relaxed it, after a search with a learned potential. It's the lowest structure found in which the adsorbate stays whole, and its reactions, which may lead lower, weren't searched for. In that functional it lies at -3.00 eV from the clean slab and the free adsorbate.", "series": ["Core levels after adsorption of HNMe2 on β-Si₃N₄(0001), changing how the surface is ended"], "slab": "The slab was cut from the bulk crystal, with five atomic planes. Its lowest layers are held at the bulk's places, and their cut bonds are capped with H. Its top was annealed with the learned potential PET-MAD-S 1.6, and r²SCAN+rVV10 then chose among several forms. Here its cell has 45 Si, 61 N, 25 H and 2 C in all, on 1.50 nm², which makes 0.67 of the added species per nm². This is the cleaved face, whose threefold Si and twofold N atoms have states in the gap. The crystal's own narrow channels run straight through the slab, to its held back. The clean face is metastable, as a rearranged form of a slab of 123 atoms lies about 1.5 eV lower in r²SCAN+rVV10.", "definition": "A binding energy is the energy that takes one electron out of that atom's core shell, with the other electrons relaxed and the nuclei held, as in the main line of an X-ray photoelectron spectrum (XPS). It counts from the clean face's vacuum level, with the substrate's own lines held where they are on the clean face, as spectra are aligned in practice. A measured spectrum counts from the sample's Fermi level, and so lies several eV lower, so it's the distances between the lines here, the substrate's included, that compare with one. A shift is this line less the other, so that a positive one is a higher binding energy. Its initial-state part is the change in the depth of the shell's Kohn–Sham level without a hole, and its final-state part is the rest, which is negative where the hole is better screened. Satellites, multiplets and vibrations are left out.", "method": "Plane-wave PAW DFT in VASP 6.6.1, in r²SCAN, HSE06 and PBEsol, all on that one structure, with a cutoff of 450 eV, real-space projectors, Gaussian smearing of 0.05 eV, the Γ point, and the Coulomb kernel cut off across the vacuum. The PAW files are Si_GW, N_GW, H and C. Each energy is the difference of two self-consistent total energies, with and without the hole (ΔSCF). The hole is spherical and has no spin, and the rest of the core is frozen. The runs have no spin. The electron leaves the slab. Our own classical correction turns the thin slab, with a hole in every cell, into a thick solid with one hole. It treats the hole as a charge in a layered dielectric (after Komsa and Pasquarello, Phys. Rev. Lett. 110, 095505, 2013), whose permittivity is the slab's own answer to a field in r²SCAN. With a hole the bands' fillings are held, with few or no empty bands, so VASP's warnings of too few bands and of their order are expected. The energy is minimised until a step gains under 3 meV, or for at most 16 steps (twice, if those still gain over 30), in PBEsol from the ground state's orbitals, and then in each other functional from the last one's. That aims at the state which grows out of the ground state, though where the hole pulls an empty level down, electrons can drift into it. Charges are Bader's, from critic2, and count the hole's own. They're only a rough guide to a shift, since a hole makes its atom's basin swell, and the border between two atoms of one element moves easily. So a species' gain of Bader electrons overstates what the hole draws from the slab, most of all where its atom is bonded to the surface. A bond here is a distance within about 0.4 Å of the sum of two covalent radii.", "scale": "The calculation gives only differences, so each functional is made to match one measured line of each element, which no shift depends on: N 1s at 405.52 eV in NH3 gas (as given by Jana and Herbert, 2023); C 1s at 290.84 eV in CH4 gas (as given by Wang and Chong, 2025); Si 2p3/2 at 107.1 eV in SiH4 gas (our estimate from the 107.3 eV that Ozaki et al., 2016 give for Si 2p, which we take for the doublet's centre).", "known_errors": "Our lab check was on OH, water and small molecules on oxides, half of them on TiO₂. r²SCAN missed 14 measured shifts between two lines of one element in one sample by 0.30 eV on average, or 11% of their mean size (HSE06 by 0.31 eV and PBEsol by 0.29 eV), and by 1.1 at most, and had the right sign in 14 of the 14 of 0.2 eV or more. It missed 4 distances between lines of unlike elements by 0.34 eV on average, or 0.16% (HSE06 by 0.26 eV and PBEsol by 0.53 eV), and by 0.5 at most. That met our own marks. It had no case like this one, with such a species on this sort of substrate, so these values' errors may be larger. On the molecules by which we chose the PAW files, r²SCAN's shifts differed on average from those of all-electron PySCF, whose whole core relaxes, by 0.04 eV for N (1%; 8 molecules; 0.02 eV in the final-state part alone), 0.05 eV for C (1%; 10 molecules; 0.03 eV in the final-state part alone) and 0.18 eV for Si (7%; 6 molecules; 0.11 eV in the final-state part alone). In tests on a few insulators and semiconductors, a line moved by 0.03 eV on average and 0.16 at most with the holes twice as far apart, at the same coverage (21 holes, in PBEsol); by 0.03 eV on average and 0.10 at most with a thicker slab (9 holes, in PBEsol); by 0.01 eV on average and 0.08 at most with a finer k-mesh (15 holes, in PBEsol); by 0.03 eV on average and 0.13 at most with a cutoff of 600 eV and exact projectors (9 holes, in r²SCAN). Between our thin slabs of one compound, the distance of the substrate's own lines from each other varies by up to about 0.4 eV (0.7 in SrTiO₃). No shift of a surface species from a free molecule was checked against measurements, and such a one also has the error of the face's vacuum level. The lines are for this coverage, and include the field of the species in the other cells. In three PBEsol tests outside metals, a quarter of the coverage moved a line by 0.14 to 0.37 eV, or 14 to 27% of the species' change to the vacuum level. A line also depends on its structure: bonds 0.02 Å shorter moved one molecule's Hf 4f by 0.22 eV.", "substrate": {"about": "Its own lines are of a hole on one atom near the clean slab's middle, which is only 3 Å under its outermost atoms, moved by their initial-state shifts to the mean of that element's atoms there.", "binding_energy_eV": {"Si 2p3/2": {"r²SCAN": 106.81, "HSE06": 106.81, "PBEsol": 106.73}, "N 1s": {"r²SCAN": 402.64, "HSE06": 402.66, "PBEsol": 402.81}}, "standard_deviation_of_those_atoms'_levels_in_r²SCAN_eV": {"Si": 0.15, "N": 0.25}, "electronic_permittivity_in_the_slab's_middle_in_r²SCAN": 4.3, "change_of_the_vacuum_level_from_the_clean_face's_in_r²SCAN_eV": -0.83}, "lines": [{"line": "N 1s", "atom": "N1", "which_is": "N in HNMe2, bonded to H and 2 C, and to Si of the surface", "atoms_like_it_with_itself": 1, "bond_lengths_ang": {"H": [1.05], "C": [1.49, 1.49], "surface Si": [1.88]}, "hydrogen_bonds": ["donated to N, 1.75 Å from the H"], "height_over_the_clean_face's_outermost_heavy_atom_ang": 1.3, "binding_energy_eV": {"r²SCAN": 406.26, "HSE06": 406.32, "PBEsol": 406.34}, "shifts": [{"from": "the substrate's own line", "eV": {"r²SCAN": 3.62, "HSE06": 3.66, "PBEsol": 3.52}, "initial-state_part_in_r²SCAN_eV": 2.96, "final-state_part_in_r²SCAN_eV": 0.66}, {"from": "free HNMe2's N bonded to H and 2 C", "eV": {"r²SCAN": 1.4, "HSE06": 1.44, "PBEsol": 1.37}, "initial-state_part_in_r²SCAN_eV": 3.3, "final-state_part_in_r²SCAN_eV": -1.9}], "in_r²SCAN": {"bader_charge_without_and_with_the_hole_e": [-1.42, -1.31], "species'_gain_of_bader_electrons_with_the_hole": 0.22, "correction_for_the_hole's_images_already_included_eV": 2.09}}, {"line": "C 1s", "atom": "C2", "which_is": "C in HNMe2, bonded to 3 H and N", "atoms_like_it_with_itself": 2, "bond_lengths_ang": {"H": [1.09, 1.09, 1.09], "N": [1.49]}, "height_over_the_clean_face's_outermost_heavy_atom_ang": 2.3, "binding_energy_eV": {"r²SCAN": 291.71, "HSE06": 291.75, "PBEsol": 291.67}, "shifts": [{"from": "free HNMe2's C bonded to 3 H and N", "eV": {"r²SCAN": 0.31, "HSE06": 0.33, "PBEsol": 0.26}, "initial-state_part_in_r²SCAN_eV": 1.66, "final-state_part_in_r²SCAN_eV": -1.35}], "in_r²SCAN": {"bader_charge_without_and_with_the_hole_e": [0.22, -0.78], "species'_gain_of_bader_electrons_with_the_hole": 0.16, "correction_for_the_hole's_images_already_included_eV": 2.22}}, {"line": "Si 2p3/2", "atom": "Si3", "which_is": "surface Si bonded to 3 N, and to N of the species", "atoms_like_it_with_itself": 1, "bond_lengths_ang": {"N": [1.62, 1.75, 1.8], "species N": [1.88]}, "height_over_the_clean_face's_outermost_heavy_atom_ang": -0.2, "binding_energy_eV": {"r²SCAN": 106.87, "HSE06": 106.9, "PBEsol": 106.79}, "shifts": [{"from": "the substrate's own line", "eV": {"r²SCAN": 0.06, "HSE06": 0.09, "PBEsol": 0.07}, "initial-state_part_in_r²SCAN_eV": 0.01, "final-state_part_in_r²SCAN_eV": 0.05}], "in_r²SCAN": {"bader_charge_without_and_with_the_hole_e": [3.03, 2.92], "correction_for_the_hole's_images_already_included_eV": 1.89}}], "agreement_of_the_functionals": {"shifts_whose_sign_they_agree_on": 3, "shifts_whose_sign_they_disagree_on": 0, "other_shifts_within_0.1_eV_of_zero_in_one_or_more": 1, "their_mean_span": "0.08 eV, or 6% of the shifts' mean size"}, "clean_face's_top_atoms'_binding_energies_in_r²SCAN_eV": ["N bonded to 3 Si, 0.0 Å deep: 404.16", "Si bonded to 3 N, 0.5 Å deep: 107.24", "N bonded to 2 Si, 0.2 Å deep: 401.74", "Si bonded to 4 N, 1.6 Å deep: 106.64", "N bonded to 3 Si, 1.7 Å deep: 402.12", "N bonded to 3 Si, 1.7 Å deep: 402.98"], "structure": {"about": "In Å, with z along the outward normal. The atoms with lines are numbered, and the rest of the species and the slab's nearest atoms follow.", "cell_ang": [[13.158, 0.0, 0.0], [-6.579, 11.395, 0.0], [0.0, 0.0, 21.0]], "atoms": ["N1 0.00 0.00 0.00", "C2 0.04 -1.12 0.98", "Si3 1.11 -0.10 -1.52", "C 0.18 1.31 0.70", "H 0.01 2.12 0.00", "H -0.53 1.36 1.52", "H 1.20 1.38 1.07", "H -0.97 0.07 -0.41", "H -0.25 -2.04 0.48", "H -0.65 -0.89 1.79", "H 1.05 -1.20 1.38", "N 2.06 1.21 -1.52", "N 0.11 -0.26 -2.94", "N -2.13 0.75 -1.52", "N 2.06 -1.61 -1.27", "N -0.36 -3.07 -1.51", "Si -1.62 -0.06 -2.93", "N -0.36 4.50 -1.49", "Si 2.56 1.96 -2.90", "Si 1.22 -3.04 -1.76", "Si 1.03 -0.21 -4.42", "Si 3.71 -1.64 -1.76", "Si -2.88 2.15 -1.76", "Si 1.22 4.51 -1.76", "N 2.04 1.19 -4.43", "N -2.32 -1.64 -2.94", "N 2.06 -1.63 -4.41", "N 4.20 -0.60 -3.00"]}, "run_times": ["the ground state of a slab in VASP, in PBEsol and then r²SCAN and then HSE06, with its answer to a field (133 atoms): 1,287 s on 16 vCPUs (AMD EPYC).", "a core hole of a slab in VASP, in PBEsol and then r²SCAN and then HSE06, 3 runs (133 atoms): 644 to 947 s each on 16 vCPUs (AMD EPYC)."]}